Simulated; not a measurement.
{"formula": "Rb3TlBe2F8", "space_group": "P-3m1", "property": "orbital make-up of the electronic states", "method": {"name": "r²SCAN, with Löwdin's projections of the states", "program": "our DFT code", "known_error": "In our tests on 61 crystals, our DFT code and VASP agreed within 0.05 eV on a centre and 1 point on a share nine times in ten, but another choice of orbitals often changes a share by 10 to 60% of itself, and typically moves a centre by 0.1 eV, or by 0.3 for an early metal's d and 0.7 for a metal's p."}, "notes": ["Our DFT code projects the states on free atoms' orbitals, made orthogonal by Löwdin's method, and our own script averages over energy, so counts and shares are approximate.", "A shell's centre is the mean energy of the middle 80% of its filled states, over all its element's atoms, and its marks are the means around their 10% and 90% points. Its count includes its share of the bonds, so a formally empty shell has one too.", "What a shell has below the lowest energy that is counted, as in the 2s bands of N, O and F, is left out, so its count can be short.", "Energies are from the valence-band top, and states are counted down to −12 eV, or −17 for Rb 4p and Tl 6s. A shell may have gaps between its marks, so its centre is a mean and needn't be a level. Weight in a distant band can pull a mark far out, and the centre too.", "The shares of the highest filled and the lowest empty state are means over any states that are degenerate with them. Those within 0.3 eV can differ, since a flatter band nearby can outweigh that state.", "The rest of the states lies in shells that aren't named, such as most elements' outer s, or in no orbital, as between the atoms. Most metals' empty p shells aren't projected on, so their neighbours' counts and shares take in part of that weight.", "These states are calculated without spin–orbit coupling, which would split Rb 4p and Tl 6p.", "The remaining notes are on the crystal's structure and ground state.", "Without spin–orbit coupling, the gap in r²SCAN of a halide of Tl or Pb is typically about 10% too narrow.", "With spin–orbit coupling a gap in r²SCAN is usually too narrow, so it needn't be nearer the real one than the gap without."], "values": {"filled_shells": {"Rb 4p": {"electrons_per_atom": 5.9, "centre_eV": -8.09, "lower_mark_eV": -8.3, "upper_mark_eV": -7.9}, "Tl 6s": {"electrons_per_atom": 1.8, "centre_eV": -1.72, "lower_mark_eV": -4.7, "upper_mark_eV": 0.0}, "Tl 6p": {"electrons_per_atom": 0.4, "centre_eV": -3.36, "lower_mark_eV": -7.1, "upper_mark_eV": -1.7}, "F 2p": {"electrons_per_atom": 5.7, "centre_eV": -2.24, "lower_mark_eV": -3.9, "upper_mark_eV": -1.2}}, "shares_within_0.3_eV_of_the_valence_band_top_percent": {"F 2p": 47, "Tl 6s": 47, "the rest": 6}, "shares_within_0.3_eV_of_the_conduction_band_bottom_percent": {"Tl 6p": 70, "F 2p": 7, "Tl 6s": 1, "the rest": 23}, "shares_of_the_highest_filled_state_percent": {"F 2p": 49, "Tl 6s": 47, "the rest": 4}, "shares_of_the_lowest_empty_state_percent": {"Tl 6p": 68, "F 2p": 7, "the rest": 25}}, "structure": {"cell": {"a": 5.843, "c": 8.386}, "sites": [["Rb", "1a", 0, 0, 0], ["Rb", "2d", "1/3", "2/3", 0.2845], ["Tl", "1b", 0, 0, 0.5], ["Be", "2d", "1/3", "2/3", 0.7911], ["F", "2d", "1/3", "2/3", 0.9725], ["F", "6i", 0.1887, 0.8113, 0.7254]], "relaxed_in": "r²SCAN", "starting_structure": "a calculated one, made by putting other elements into a structure from the Materials Project or the Crystallography Open Database and relaxing it with the learned potential PET-OMat"}, "ground_state": {"method": "r²SCAN", "program": "our DFT code", "energy_above_hull_meV_per_atom": 45, "magnetic_order": "none"}, "notes_on_the_results": {"notes": ["The highest energy at which Rb 4p holds most of the states is −7.83 eV, and the next band begins 2.85 eV above that."]}, "run_times": {"this_property": ["Our DFT code, r²SCAN single point with density of states (14 atoms, 75 k-points, 847-point k-mesh for the density of states): 15 s on 16 vCPUs (Intel Xeon)."]}}